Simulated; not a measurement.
{"formula": "Ca4GaP", "space_group": "P4/mmm", "property": "relaxed structure and formation energy", "method": {"name": "r²SCAN", "program": "dft", "known_error": "On alloys and other crystals with few anions or none in our tests, it missed measured formation enthalpies by 0.05 eV per atom and volumes by 1.5% on average. Its competing phases and elements may have used any of our builds. Put on one zero, their energies agreed within 0.13 meV per atom in nine of ten, but about one magnetic run in fifty ended in another state."}, "notes": ["A learned potential took the relaxation's first steps, and DFT finished it. No distortion of lower symmetry was looked for, except any that an order of spins or orbitals brings, so the crystal may be unstable against one.", "The hull is built from a list of measured and predicted phases of these elements, in the same method. Most of those were relaxed by a learned potential and then loosely by DFT, which in a few left the potential's cell as it was.", "The states at the Fermi level are averaged over about 0.1 eV.", "The formation energy is relative to fcc Ca, α-Ga and black P (measured enthalpies usually start from red P or else from white P, which lies higher).", "Our list of phases has no other structure of this formula, so none was compared."], "values": {"formation_energy_eV_per_atom": -0.732, "energy_above_hull_meV_per_atom": 40, "cohesive_energy_eV_per_atom": 3.16, "band_gap_eV": 0.0, "states_at_fermi_level_per_eV_per_atom": 0.3, "unenhanced_sommerfeld_coefficient_mJ_per_K2_per_mol_of_atoms": 0.71, "density_g_per_cm3": 2.43, "volume_Å3_per_atom": 29.77, "magnetic_order": "none", "dimensions_of_bonding": 3, "is_polar": false, "nearest_neighbours_Å": {"Ca–Ga": 3.07, "Ca–P": 3.08}, "neighbours": {"Ca": "2 Ga at 3.07 Å, 2 P at 3.08 Å and 6 Ca (1 at 3.49, 1 at 3.53 and 4 at 3.56 Å)", "Ga": "8 Ca at 3.07 Å [cube]", "P": "8 Ca at 3.08 Å [PCa₈ cube]"}, "lowest_mixture_of_other_formulas": [{"formula": "Ca28Ga11", "space_group": "Imm2", "share_of_atoms": 0.501, "formation_energy_eV_per_atom": -0.362, "structure_is_from": "the Materials Project"}, {"formula": "Ca5P3", "space_group": "P6_3/mcm", "share_of_atoms": 0.444, "formation_energy_eV_per_atom": -1.267, "structure_is_by_analogy": true}, {"formula": "Ca8Ga7", "space_group": "P2_13", "share_of_atoms": 0.054, "formation_energy_eV_per_atom": -0.519, "structure_is_by_analogy": true}], "energy_above_that_mixture_meV_per_atom": 40}, "structure": {"cell": {"a": 5.042, "c": 7.028}, "sites": [["Ca", "4i", 0, 0.5, 0.2485], ["Ga", "1a", 0, 0, 0], ["P", "1d", 0.5, 0.5, 0.5]], "relaxed_in": "r²SCAN", "before_relaxation": {"source": "a calculated one from the Alexandria database", "space_group": "P4/mmm", "cell": {"a": 5.051, "c": 7.065}, "sites": [["Ca", "4i", 0, 0.5, 0.2501], ["Ga", "1a", 0, 0, 0], ["P", "1d", 0.5, 0.5, 0.5]]}}, "notes_on_the_results": {"notes": ["No lower state came from starting with parallel or opposed spins."]}, "run_times": {"relaxation_and_ground_state": ["The learned potential PET-MAD, first guess at the structure, which DFT may not use (6 atoms): 10 s on 4 vCPUs (AMD EPYC).", "r²SCAN single point, 12 runs: from 5 s (6 atoms, 245 k-points, light settings) to 20 s (12 atoms, 96 k-points, spin-polarised, light settings) on 4 vCPUs (Intel Xeon), summing to 2.4 min.", "r²SCAN relaxation (6 atoms, 216 k-points, 4 steps): 11 s on 4 vCPUs (Intel Xeon).", "r²SCAN single point with band energies (6 atoms, 256 k-points, bands at 138 k-points): 25 s on 4 vCPUs (Intel Xeon).", "Together these used 12 vCPU-minutes."]}}